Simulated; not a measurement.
{"formula": "ZrTi2Ga2", "space_group": "P4/mbm", "property": "magnetic moments under pressure", "method": {"name": "r²SCAN, from cells of slightly less and more volume with the shape and atoms relaxed, at 0 K", "program": "dft", "known_error": "In our tests of r²SCAN on three strongly magnetic metals, the net moment's fall with pressure was within 12% of the measured one in two of them, but three times too small in YFe₂, and in 29 crystals whose d ln m/d ln V was 1 or more, another meta-GGA found no magnetic order in half, and typically differed by a factor of two in the rest."}, "notes": ["The remaining notes are on the crystal's structure and ground state.", "r²SCAN can give a metal moments that are too large, or that the real one lacks, and can choose the wrong order."], "values": {"log_moment_slope_with_log_volume": 3.8, "hydrostatic_bulk_modulus_GPa": 112}, "structure": {"cell": {"a": 7.316, "c": 3.263}, "sites": [["Zr", "2a", 0, 0, 0], ["Ti", "4h", 0.1765, 0.6765, 0.5], ["Ga", "4g", 0.3778, 0.8778, 0]], "relaxed_in": "r²SCAN", "starting_structure": "a calculated one from the Alexandria database"}, "ground_state": {"method": "r²SCAN", "program": "dft", "energy_above_hull_meV_per_atom": 81, "magnetic_order": "antiferromagnetic"}, "notes_on_the_results": {"notes": ["With 2% less and more volume (steps of 0.02 in ln V), and the shape and atoms relaxed, in the same magnetic order, the pressure changes by +2.33 and −2.14 GPa, which is a bulk modulus of 112 GPa. Each 1% of volume changes a by 0.26% and c by 0.48%.", "The integral of the spin density's size, which is 0.52 μB per atom, changes by −7.64% when squeezed and by +7.56% when stretched, so d ln m/d ln V is 3.80."]}, "run_times": {"this_property": ["r²SCAN relaxation in a fixed cell, 5 runs (20 atoms, 250 k-points, spin-polarised): from 75 s (2 steps) to 2.1 min (3 steps) on 16 vCPUs (Intel Xeon), summing to 7.8 min."]}}